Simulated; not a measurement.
{"formula": "Cs5PbS4", "space_group": "Pmmn", "property": "Bader charges", "method": {"name": "r²SCAN+rVV10, with Bader's analysis of the density", "program": "our DFT code", "known_error": "In our tests on over 100 crystals, our DFT code's and VASP's mean charges of an element differed by 0.01 e in the median, and by about 0.3 e at most, in perchlorates, where our DFT code's match a calculation with all the electrons."}, "notes": ["A Bader charge is not an oxidation state: in a salt it's usually smaller, and in an alloy it also counts how the atoms share the space.", "Our own script averages the atoms' charges, and gives any maximum of the density on a bond between two like atoms of a non-metal or metalloid to those atoms.", "Electrons between the atoms, as in an electride, count as an atom's unless the density has a maximum there.", "The values leave out spin–orbit coupling."], "caution": "The crystal's structure or ground state is in some doubt; see the notes after the results.", "structure": {"origin_choice": 2, "cell": {"a": 10.008, "b": 10.656, "c": 8.276}, "sites": [["Cs", "2a", 0.25, 0.25, 0.143], ["Cs", "8g", 0.0137, 0.5567, 0.2655], ["Pb", "2b", 0.25, 0.75, 0.7833], ["S", "4e", 0.25, 0.5391, 0.9633], ["S", "4f", 0.5236, 0.25, 0.3932]], "relaxed_in": "r²SCAN+rVV10", "starting_structure": "a calculated one from the Alexandria database"}, "values": {"mean_charges_e": {"Cs": 0.78, "Pb": 1.0, "S": -1.22}, "mean_basin_volumes_Å3": {"Cs": 40.9, "Pb": 28.9, "S": 41.4}}, "ground_state": {"method": "r²SCAN+rVV10", "program": "our DFT code", "energy_above_hull_meV_per_atom": 103, "magnetic_order": "ferromagnetic", "kind_of_order_is_decided_in_this_method": false}, "notes_on_the_results": {"notes": ["The basins leave out 10% of the cell, where the density is under 0.001 electrons per bohr³.", "The remaining notes are on the crystal's structure and ground state.", "The magnetic order is undecided, since a rougher run with opposed spins, which are slight within the atomic spheres, ended near or below parallel spins and wasn't followed up. DFT often gives a metal weak moments that the real one lacks, so this one's may not be real.", "The ground state's bands, in r²SCAN+rVV10, touch or overlap only slightly, and that functional can close a real gap."]}, "run_times": {"this_property": ["Our DFT code, r²SCAN+rVV10 single point with Bader charges (20 atoms, 120 k-points, spin-polarised): 89 s on 16 vCPUs (Intel Xeon)."]}}